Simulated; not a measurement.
{"formula": "BiCu3S3", "space_group": "P2_12_12_1", "property": "surface energy and band edges", "of": {"face": "(0 1 1)", "termination": "S, with Cu at 0.09 Å and S at 0.23 Å beneath it as cut"}, "method": {"name": "r²SCAN on a slab, with HSE06 for the band edges that are marked so", "program": "dft", "known_error": "In our tests on ten faces, ionisation energies were on average 0.4 eV off in HSE06 and 0.8 in r²SCAN, and up to 1.1 and 1.7 too low (MgO), and seven faces' affinities 0.3 and 0.4 eV off on average, and up to 0.9 and 1.2; the surface energy is untested."}, "notes": ["The cut parts a slightly buckled plane of atoms, and a face that ends in the whole plane can have very different values.", "The cut breaks 9.2 Cu–S (2.26 to 2.31 Å) bonds per nm², besides 4.6 Cu–Cu (2.60 Å) and 2.3 Cu–S (3.07 Å) contacts, for the two new faces together.", "The slab is bare and stoichiometric. A learned potential (PET-OMat) chose its cut and starting positions, from which r²SCAN relaxed it, with its middle held. A reconstruction may have been missed.", "The remaining notes are on the crystal's structure and ground state.", "r²SCAN puts Cu's and Ag's filled d levels too high, so such a compound's gap is typically 0.6 to 1.1 eV too narrow, and can close.", "With spin–orbit coupling a gap in r²SCAN is usually too narrow, so it needn't be nearer the real one than the gap without."], "caution": "Some of these results are doubtful; see the notes after them.", "values": {"surface_energy_J_per_m2": 0.36, "ionisation_energy_eV": 5.07, "electron_affinity_eV": 4.07, "ionisation_energy_hse06_eV": 5.68, "electron_affinity_hse06_eV": 3.97, "gap_at_face_eV": 1.0, "tensile_surface_stress_averaged_over_directions_N_per_m": -0.1, "outer_atoms_move_out_from_slab_middle_A": {"S": 0.16}}, "measured": ["Measured on Cu3BiS3 (P212121): ionisation energy 4.98 eV (XPS).", "Measured on Cu3BiS3 (P212121): ionisation energy 5.18 eV (cleaned surface, slight bismuth oxide remnant, XPS)."], "structure": {"cell": {"a": 6.659, "b": 7.73, "c": 10.46}, "sites": [["Bi", "4a", 0.1232, 0.1961, 0.263], ["Cu", "4a", 0.0256, 0.5599, 0.5417], ["Cu", "4a", 0.0645, 0.1734, 0.5962], ["Cu", "4a", 0.1282, 0.3637, 0.9145], ["S", "4a", 0.0932, 0.8088, 0.4271], ["S", "4a", 0.1019, 0.8271, 0.0585], ["S", "4a", 0.118, 0.5514, 0.7491]], "relaxed_in": "r²SCAN", "starting_structure": "a measured one from the Crystallography Open Database", "slab": {"atoms": 84, "thickness_A": 18.6, "surface_cell": {"a": 6.66, "b": 13.01, "gamma": 90.0}}}, "ground_state": {"method": "r²SCAN", "program": "dft", "energy_above_hull_meV_per_atom": 12, "magnetic_order": "none"}, "notes_on_the_results": {"notes": ["Relaxing forms new Cu–S bonds of 2.21 Å in place of severed ones.", "It moves Cu atoms by up to 1.2 Å, so the values are of a face that has rearranged, and may no longer end as it was cut.", "The values leave out spin–orbit coupling, which takes the crystal's gap from 1.00 to 0.62 eV, and can move both band edges.", "The remaining notes are on the crystal's structure and ground state.", "The ground state's band edges weren't searched for again with spin–orbit coupling, so its gap with that may be too wide."]}, "run_times": {"this_property": ["The learned potential PET-OMat, first guess at the structure, which DFT may not use (28 atoms): 27 s on 4 vCPUs (AMD EPYC).", "The learned potential PET-OMat, screening and relaxations of candidate slabs, 3 runs (at most 128 atoms): from 3.4 min (1 face) to 13 min (13 faces) on 16 vCPUs (AMD EPYC), summing to 21 min.", "r²SCAN relaxation in a fixed cell (56 atoms, 12 k-points, cell with vacuum, 8 steps): 6 s on one H100 GPU.", "r²SCAN relaxation in a fixed cell, 4 runs (cell with vacuum): from 2.2 min (84 atoms, 12 k-points, 5 steps) to 3.8 min (84 atoms, 12 k-points, 6 steps) on 16 vCPUs (Intel Xeon), summing to 12 min.", "r²SCAN relaxation in a fixed cell (56 atoms, 8 k-points, cell with vacuum, 9 steps): 3.6 min on 4 vCPUs (AMD EPYC 9R45).", "r²SCAN single point, 2 runs (56 atoms, cell with vacuum): 4 s (15 k-points) and 5 s (20 k-points) on one H100 GPU.", "r²SCAN single point, 2 runs (28 atoms): 64 s (90 k-points) and 1.9 min (80 k-points) on 4 vCPUs (Intel Xeon).", "r²SCAN single point, 8 runs: from 26 s (28 atoms, 75 k-points) to 3.4 min (84 atoms, 15 k-points, cell with vacuum) on 16 vCPUs, summing to 9.7 min.", "r²SCAN single point with band energies, 4 runs: from 24 s (28 atoms, 54 k-points, bands at 1 k-point) to 6.1 min (84 atoms, 20 k-points, bands at 16 k-points, cell with vacuum) on 16 vCPUs (Intel Xeon), summing to 14 min.", "r²SCAN single point with band energies (28 atoms, 36 k-points, bands at 1 k-point): 52 s on 4 vCPUs (Intel Xeon).", "HSE06 single point with band energies (28 atoms, 36 k-points, bands at 4 k-points): 92 s on 32 vCPUs (Intel Xeon).", "HSE06 single point, 3 runs (56 atoms, cell with vacuum): from 5.1 min (9 k-points) to 9.5 min (6 k-points) on 16 vCPUs (Intel Xeon), summing to 22 min.", "Together these used 22 vCPU-hours and 15 s of an H100.", "These runs were for 3 cuts of its faces together."]}}